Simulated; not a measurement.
{"formula": "SrAg2GeSe2S2", "space_group": "C2", "property": "refractive index and optical absorption", "method": {"name": "r²SCAN by independent particles, moved to HSE06's gap, without excitons, local fields, phonons or spin–orbit coupling", "program": "dft", "known_error": "In our tests on 54 crystals with direct gaps over 1.2 eV, it missed the refractive index measured below the gap by 3% on average, while Abbe numbers were about a quarter too high, and absorption near the edge was often only half the measured."}, "notes": ["The onsets share the error of HSE06's gap. In our tests on 80 compounds of Cu or Ag, HSE06 missed the measured gap by 0.35 eV on average, and was usually too narrow.", "Coordinates of k are in the reciprocal axes of the conventional cell.", "The remaining notes are on the crystal's structure and ground state.", "r²SCAN puts Cu's and Ag's filled d levels too high, so such a compound's gap is typically 0.6 to 1.1 eV too narrow, and can close."], "caution": "Some of these results are doubtful; see the notes after them.", "values": {"refractive_index_at_long_wavelengths": 2.54, "electronic_permittivity": 6.46, "refractive_index_at_589_nm": 2.76, "refractive_index_at_589_nm_by_polarisation": {"perpendicular to the bc plane": 2.58, "along b": 2.83, "along c": 2.86}, "birefringence_at_long_wavelengths": 0.196, "birefringence_at_589_nm": 0.275, "abbe_number": null, "onset_of_direct_absorption_at_1_per_μm_eV": 2.43, "onset_above_band_gap_eV": 1.36, "onset_of_direct_absorption_at_10_per_μm_eV": 3.09, "direct_absorption_at_589_nm_per_μm": 0.45, "efficiency_of_an_ideal_solar_cell_0.5_μm_thick_by_direct_absorption_percent": 8.7}, "structure": {"cell": {"a": 10.447, "b": 7.096, "c": 6.952, "beta": 131.37}, "sites": [["Ag", "4c", 0.1927, 0, 0.207], ["Sr", "2a", 0, 0.4992, 0], ["Ge", "2b", 0, 0.0142, 0.5], ["Se", "4c", 0.1662, 0.8131, 0.8604], ["S", "4c", 0.1661, 0.1918, 0.4793]], "relaxed_in": "r²SCAN", "starting_structure": "a calculated one from the Open Quantum Materials Database"}, "ground_state": {"method": "r²SCAN", "program": "dft", "energy_above_hull_meV_per_atom": 8, "magnetic_order": "none"}, "notes_on_the_results": {"notes": ["Every transition is moved up by 0.57 eV, which makes the least direct gap 1.23 eV, as in HSE06. The band gap in HSE06 is 1.07 eV, and without phonons nothing is absorbed between the two.", "The transition across r²SCAN's least direct gap, at the zone-boundary point k = (1, 0, 0), is weak: its Kane energy 2|p|²/m is 0.04 eV, as a mean over polarisations. The first transition at that point whose mean Kane energy is 1 eV or more lies 2.02 eV higher.", "Direct absorption that is under 1 per μm, but can still matter in a thick piece, begins at the least direct gap of 1.23 eV.", "Some polarisation reaches 1 per μm at 2.17 eV, and at 2.66 eV all of them do, a spread of 0.50 eV. The first polarisation lies at 4° from c and the last nearly perpendicular to the bc plane, 90° apart.", "Up to 8 eV, the mean ε₂, smoothed by 0.1 eV, has peaks of 6.3 at 3.7 eV, 7.9 at 4.8 eV and 8.5 at 6.6 eV.", "Light of 589 nm lies above the direct gap, so the index there is the real part of a complex one, which we haven't tested and which can change fast with the wavelength. The mean index rises by 0.2116 from 656 to 486 nm, for an Abbe number of 8.3, which doesn't count, since the crystal absorbs at or near those wavelengths.", "Sunlight (AM1.5G) offers 45.0 mA/cm² above the band gap of 1.07 eV, of which a film 500 nm thick on a mirror, with no reflection at its front, absorbs 12.8 by direct transitions. With only the radiative loss of a perfect absorber with that gap, a film's efficiency would be 8.7%."]}, "run_times": {"this_property": ["HSE06 single point with band energies (8 atoms, 100 k-points, bands at 2 k-points): 38 s on 16 vCPUs (AMD EPYC).", "HSE06 single point (8 atoms, 100 k-points): 28 s on 16 vCPUs (AMD EPYC).", "r²SCAN single point with independent-particle optics (8 atoms, 180 k-points, 95 bands, k·p interpolation between the k-points): 75 s on 4 vCPUs (AMD EPYC).", "r²SCAN single point with independent-particle optics (8 atoms, 180 k-points, 1 k-point for the optics, 18 empty bands): 33 s on 4 vCPUs (AMD EPYC).", "Together these used 25 vCPU-minutes."]}}